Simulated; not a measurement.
{"formula": "Co2MnS4", "space_group": "Fd-3m", "property": "magnetic ordering temperature, exchange couplings and magnons", "method": {"name": "r²SCAN linear response, with a classical Monte Carlo", "program": "The DFT code and UppASD 6.0.2"}, "notes": ["The spins are turned slightly, with all the electrons free to relax, and the energy is mapped on E = −Σ J e·e over pairs of unit vectors, so a positive J favours parallel spins.", "The magnons are from linear spin-wave theory without anisotropy.", "The Curie–Weiss temperature is much rougher than an ordering temperature, and can have the wrong sign where couplings compete.", "A coupling's neighbours are the number of such pairs that an atom of its first site has, on average.", "With the same couplings, quantum spins S would have mean-field and Curie–Weiss temperatures (S + 1)/S times as large as these classical ones.", "The remaining notes are on the crystal's structure and ground state.", "r²SCAN can choose the wrong magnetic order, or give one to a crystal that really has none."], "caution": "The crystal's structure or ground state is in some doubt; see the notes after the results.", "structure": {"origin_choice": 2, "cell": {"a": 9.64}, "sites": [["Co", "16c", 0, 0, 0], ["Mn", "8b", 0.375, 0.375, 0.375], ["S", "32e", 0.2347, 0.2347, 0.2347]], "relaxed_in": "r²SCAN", "starting_structure": "a guess, made by putting other elements into another crystal's structure, and relaxing or resizing it with learned potentials"}, "values": {"neel_temperature_K": 229, "mean_field_temperature_K": 263, "curie_weiss_temperature_K": -142, "model_keeps_the_order": true, "magnon_bandwidth_meV": 30, "fastest_magnon_speed_km_per_s": 14, "mean_spins_with_what_they_induce_μB": {"Mn": 4.88}, "chief_couplings": [{"pair": "Mn–Mn", "distance_Å": 4.17, "neighbours": 4, "spins": "opposed", "J_meV": -6.88}, {"pair": "Mn–Mn", "distance_Å": 6.82, "neighbours": 12, "spins": "parallel", "J_meV": 0.8}, {"pair": "Mn–Mn", "distance_Å": 7.99, "neighbours": 12, "spins": "opposed", "J_meV": -2.1}, {"pair": "Mn–Mn", "distance_Å": 9.64, "neighbours": 6, "spins": "parallel", "J_meV": 1.5}]}, "ground_state": {"method": "r²SCAN", "program": "dft", "energy_above_hull_meV_per_atom": 11, "magnetic_order": "antiferromagnetic"}, "notes_on_the_results": {"notes": ["In this calculation it is an insulator.", "All of one atom's couplings add up to: Mn +68.0 meV. In such a sum each counts as positive where it favours this order. The model fades them out between 7 and 14 Å, and each sum is of the faded ones, though the chief couplings are given whole. In the model, parallel spins lie 52 meV per spin above this order, with the structure held.", "In the model this order is stable against every small turn, so no spiral, canting or other order lies lower.", "The response is on a k-mesh of 125 points, with a smearing of 0.05 eV.", "For Cr, Mn, Fe and Ni, r²SCAN's couplings are usually too strong (judging by Alaei et al., arXiv:2504.15764). Classical spins order too low, which partly hides that in the temperature.", "The remaining notes are on the crystal's structure and ground state.", "Without a U, the gap in r²SCAN of a compound with moments on an open d shell can be several times too narrow."]}, "run_times": {"this_property": ["r²SCAN single point (14 atoms, 4×4×4 k-mesh, spin-polarised, light settings): 17 s on 4 vCPUs (AMD EPYC).", "r²SCAN single point with exchange couplings (14 atoms, 5×5×5 k-mesh, spin-polarised): 65 s on 16 vCPUs (Intel Xeon).", "UppASD, classical Heisenberg Monte Carlo temperature scan with the model's ground state and spin waves (2 spins and 98 couplings per cell, supercells of some thousands of spins): 2.3 min on 2 vCPUs (AMD EPYC).", "Together these used 23 vCPU-minutes."]}}